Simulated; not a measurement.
{"formula": "BiZrTaO6", "space_group": "P-31c", "property": "band gap", "method": {"name": "HSE06, without phonons or spin–orbit coupling, but for the values that name the coupling", "program": "dft", "known_error": "In our tests on 25 oxides of early transition metals to which it gave 2 to 4 eV, HSE06 missed the measured gap, mostly an edge of absorption, by 0.4 eV on average, and was usually too wide."}, "notes": ["The change that spin–orbit coupling makes to the gap is from HSE06 made self-consistent with it."], "values": {"band_gap_eV": 3.5, "gap_type": "indirect", "valence_top_at": "Γ", "conduction_bottom_at": "M", "least_direct_gap_eV": 4.03, "least_direct_gap_at": "Γ", "band_gap_with_spin_orbit_eV": 2.88, "least_direct_gap_with_spin_orbit_eV": 3.14}, "structure": {"cell": {"a": 5.421, "c": 9.769}, "sites": [["Bi", "2b", 0, 0, 0], ["Zr", "2c", "1/3", "2/3", 0.25], ["Ta", "2d", "2/3", "1/3", 0.25], ["O", "12i", 0.0146, 0.3706, 0.639]], "relaxed_in": "r²SCAN", "starting_structure": "a calculated one from the Alexandria database"}, "ground_state": {"method": "r²SCAN", "program": "dft", "energy_above_hull_meV_per_atom": 77, "band_gap_eV": 2.78, "band_gap_with_spin_orbit_eV": 2.23, "magnetic_order": "none"}, "run_times": {"this_property": ["HSE06 single point (18 atoms, 48 k-points): 16 s on 16 vCPUs (AMD EPYC).", "HSE06 single point with band energies (18 atoms, 18 k-points, bands at 1 k-point): 19 s on 16 vCPUs (AMD EPYC).", "HSE06+SOC single point with band energies (18 atoms, 18 k-points, bands at 1 k-point): 2.1 min on 16 vCPUs (AMD EPYC).", "Together these used 42 vCPU-minutes."]}}